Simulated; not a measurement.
{"formula": "Ag2GaBSe4", "space_group": "I-4", "property": "band gap", "method": {"name": "HSE06, without phonons or spin–orbit coupling, but for the values that name the coupling", "program": "dft", "known_error": "In our tests on 80 compounds of Cu or Ag, HSE06 missed the measured gap by 0.35 eV on average, and was usually too narrow."}, "structure": {"cell": {"a": 5.881, "c": 10.16}, "sites": [["Ag", "2a", 0, 0, 0], ["Ag", "2c", 0, 0.5, 0.25], ["Ga", "2b", 0, 0, 0.5], ["B", "2d", 0, 0.5, 0.75], ["Se", "8g", 0.1934, 0.2787, 0.6365]], "relaxed_in": "r²SCAN", "starting_structure": "a calculated one from the Alexandria database"}, "values": {"band_gap_eV": 1.94, "gap_type": "direct", "valence_top_at": "Γ", "conduction_bottom_at": "Γ", "least_direct_gap_eV": 1.94, "band_gap_with_spin_orbit_eV": 1.92}, "ground_state": {"method": "r²SCAN", "program": "dft", "energy_above_hull_meV_per_atom": 29, "band_gap_eV": 1.34, "magnetic_order": "none"}, "notes_on_the_results": {"notes": ["The gap with spin–orbit coupling is HSE06's, less the 0.02 eV that the coupling takes from the gap in r²SCAN on this structure."]}, "run_times": {"this_property": ["HSE06 single point with band energies (8 atoms, 5×5×5 k-mesh, bands at 1 k-point): 34 s on 16 vCPUs (AMD EPYC).", "r²SCAN+SOC single point with band energies (8 atoms, 4×4×4 k-mesh, with a search for the band edges): 2.7 min on 16 vCPUs (Intel Xeon).", "Together these used 52 vCPU-minutes.", "Of these, the runs added for a study of the band edges with spin–orbit coupling used 43 vCPU-minutes."]}}